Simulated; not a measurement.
{"formula": "C8H18Cu3N12O6S2", "space_group": "P-1", "property": "refractive index and optical absorption", "method": {"name": "r²SCAN+rVV10 by independent particles, moved to HSE06's gap, without excitons, local fields, phonons or spin–orbit coupling", "program": "dft", "known_error": "We have no test on magnets, and in our tests on 54 other crystals with direct gaps over 1.2 eV, it missed the refractive index measured below the gap by 3% on average."}, "notes": ["The onsets share the error of HSE06's gap. In our tests on nine magnetic oxides of copper, HSE06's gap was always wider than the measured one, by 1.4 eV on average.", "Coordinates of k are in the reciprocal axes of the conventional cell.", "The remaining notes are on the crystal's structure and ground state.", "r²SCAN makes azides too stable beside N₂. So an azide can seem stable though the real one would release energy by giving off N₂.", "Without a U, the gap in r²SCAN+rVV10 of a compound with moments on an open d shell can be several times too narrow.", "r²SCAN+rVV10 can choose the wrong magnetic order, or give one to a crystal that really has none."], "caution": "Some of these results are doubtful; see the notes after them.", "structure": {"cell": {"a": 8.306, "b": 8.436, "c": 9.187, "alpha": 91.64, "beta": 110.82, "gamma": 115.69}, "sites": [["Cu", "1a", 0, 0, 0], ["Cu", "2i", 0.3158, 0.3146, 0.9367], ["C", "2i", 0.031, 0.63, 0.7549], ["C", "2i", 0.0677, 0.9137, 0.3132], ["C", "2i", 0.2089, 0.959, 0.4841], ["C", "2i", 0.2834, 0.6496, 0.2322], ["O", "2i", 0.1012, 0.2195, 0.7275], ["O", "2i", 0.1118, 0.3312, 0.0418], ["O", "2i", 0.1286, 0.0127, 0.2241], ["N", "2i", 0.2527, 0.0723, 0.9806], ["N", "2i", 0.3362, 0.589, 0.6087], ["N", "2i", 0.3864, 0.5709, 0.7373], ["N", "2i", 0.3786, 0.0493, 0.0796], ["N", "2i", 0.4347, 0.5495, 0.8726], ["N", "2i", 0.4966, 0.0241, 0.1696], ["H", "2i", 0.0123, 0.4359, 0.3665], ["H", "2i", 0.1106, 0.5764, 0.8425], ["H", "2i", 0.117, 0.7756, 0.7733], ["H", "2i", 0.1852, 0.8382, 0.5318], ["H", "2i", 0.1729, 0.6756, 0.1451], ["H", "2i", 0.1867, 0.0476, 0.5553], ["H", "2i", 0.3243, 0.7129, 0.3538], ["H", "2i", 0.3586, 1.0309, 0.4942], ["H", "2i", 0.4132, 0.6954, 0.207], ["S", "2i", 0.1862, 0.4121, 0.2189]], "relaxed_in": "r²SCAN+rVV10", "starting_structure": "a measured one from the Crystallography Open Database"}, "values": {"refractive_index_at_long_wavelengths": 1.74, "electronic_permittivity": 3.01, "refractive_index_at_589_nm": 1.78, "refractive_index_at_589_nm_by_polarisation": {"at 34° from b": 1.61, "at 40° from a": 1.7, "at 43° from c": 2.01}, "birefringence_at_long_wavelengths": 0.362, "birefringence_at_589_nm": 0.405, "abbe_number": 21, "onset_of_direct_absorption_at_1_per_μm_eV": 3.49, "onset_above_band_gap_eV": 0.56, "onset_of_direct_absorption_at_10_per_μm_eV": 4.04, "direct_absorption_at_589_nm_per_μm": 0, "efficiency_of_an_ideal_solar_cell_0.5_μm_thick_by_direct_absorption_percent": 1.5}, "ground_state": {"method": "r²SCAN+rVV10", "program": "dft", "energy_above_hull_meV_per_atom": 371, "magnetic_order": "ferromagnetic", "kind_of_order_is_decided_in_this_method": false}, "notes_on_the_results": {"notes": ["Every transition is moved up by 1.93 eV, which makes the least direct gap 3.21 eV, as in HSE06. The band gap in HSE06 is 2.92 eV, and without a phonon or the flip of a spin nothing is absorbed between the two.", "The transition across r²SCAN+rVV10's least direct gap, at the zone-boundary point k = (0, 0.5, 0), is forbidden or nearly so: its Kane energy 2|p|²/m is under 0.01 eV. The first transition at that point whose mean Kane energy is 1 eV or more lies 2.61 eV higher.", "Some polarisation reaches 1 per μm at 3.38 eV, and at 3.54 eV all of them do, a spread of 0.16 eV. The first polarisation lies at 28° from b and the last at 27° from a, 65° apart. In between, the strongest absorption falls back to 0.63 per μm, at 3.46 eV.", "Up to 10 eV, the mean ε₂, smoothed, has 6 peaks, of which the lowest in energy and the most prominent are 1.2 at 4.1 eV, 1.6 at 5.8 eV, 2.9 at 7.0 eV and 2.7 at 8.2 eV.", "Sunlight (AM1.5G) offers 2.3 mA/cm² above the band gap of 2.92 eV, of which a film 500 nm thick on a mirror, with no reflection at its front, absorbs 0.6 by direct transitions. With only the radiative loss of a perfect absorber with that gap, a film's efficiency would be 1.5%. That is as uncertain as the absorption near the edge.", "The shift exceeds the gap that it corrects, so the strength of the absorption near the edge is uncertain. Where that absorption is strong, the index is uncertain too, even at long wavelengths. In a magnet one shift for all transitions is crude, and those within an ion's own shell, which colour many such crystals, are missing. Local fields would lower the index and the absorption most for light polarised perpendicular to its chains.", "The remaining notes are on the crystal's structure and ground state.", "Its volume ends 7% smaller than in the measured structure from which it began. The calculation leaves out thermal and zero-point expansion.", "The magnetic order is undecided, since the lowest states are too close to rank with confidence."]}, "run_times": {"this_property": ["HSE06 single point with band energies (49 atoms, 18 k-points, bands at 6 k-points, spin-polarised): 67 s on 32 vCPUs (AMD EPYC).", "r²SCAN+rVV10 single point with independent-particle optics, 2 runs (49 atoms, 80 k-points, spin-polarised): 2.2 min (1 k-point for the optics, 60 empty bands) and 47 min (124 empty bands) on 16 vCPUs (AMD EPYC).", "Together these used 14 vCPU-hours."]}}